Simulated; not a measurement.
{"material": "amorphous Zn₇₉Al₂₁ oxide", "family": "amorphous oxide semiconductors", "design": {"base": "Zn", "second": "Al", "second_percent": 21, "third": null, "third_percent": 0, "fourth": null, "fourth_percent": 0}, "nominal_atomic_percent": {"Al": 9.98, "O": 52.49, "Zn": 37.53}, "method": "One cell of this glass, which learned potentials quenched from the melt and DFT then relaxed. One cell's values scatter about the glass's. Springs kept the hot anions from pairing. So fast a quench leaves more disorder than a real glass has, and the composition may really crystallise or unmix. VASP then calculated the cells in r²SCAN+rVV10 at one k-point, without spin. A cell counts as relaxed if no force is over 0.15 eV/Å. A learned potential proposes how the ions follow a strain or a field, and directions in which it slides are pinned. That can leave one cell's modulus a fifth too high. The moduli are Voigt's averages, an upper bound. Neighbours are counted within 1.32 times the cation's usual distance to its three nearest anions, and their means are over the cations. The mean bond length averages each kind of bond's median. The formation energy is from the elements' crystals and molecules, whose runs had their own cutoff and k-meshes, with no correction. The electrons' responses are plain r²SCAN's. The spectrum is of independent electrons on a finer mesh, with the empty bands raised by HSE06's shift. Tauc's line is fitted where α is 30,000 to 200,000 per cm, and no gap is given where it ends well below the cells' lowest transitions. The index is at 633 nm, from ε∞ in a finite field, with that spectrum's dispersion.", "check_against_measurements": {"summary": "Against measurements on dense films and bulk glasses of oxides and oxynitrides, this method's mean error, and its root-mean-square error in a change, were: density 1% low and 5% (45 cases); Young's modulus 18% low and 21% (29 cases); index 1% high and 3% (34 cases); dielectric constant κ 3% low and 37% (76 cases); Tauc gap 13% low and 23% (31 cases, and 1 with no value). Over amorphous materials of all sorts, they were 1% high and 2% for 50 bond lengths, and 1% high and 13% for 53 coordination numbers. No formation energy or thermal conductivity was compared.", "properties": {"density": {"bar": "met", "least_change_taken_as_resolved": "12%"}, "Young's modulus": {"bar": "missed, with an error in a change of 21% (23% among films), against a bar of 11% and 64% for predicting no change", "least_change_taken_as_resolved": "26%"}, "refractive index": {"bar": "missed, with an error in a change of 4.1% among films, against a bar of 3.5% and 19% for predicting no change", "least_change_taken_as_resolved": "7%"}, "dielectric constant κ": {"bar": "missed, with an error in a change of 37% (45% among films), against a bar of 15% and 90% for predicting no change", "least_change_taken_as_resolved": "57%"}, "mean bond length": {"bar": "missed, with an error in a change of 2.7% among films, against a bar of 2% and 22% for predicting no change", "least_change_taken_as_resolved": "4%"}, "mean coordination number": {"bar": "missed, with an error in a change of 13% (15% among films), against a bar of 10% and 69% for predicting no change", "least_change_taken_as_resolved": "17%"}}}, "atoms_in_the_cell": {"Al": 10, "O": 53, "Zn": 38}, "density_g_per_cm3": 4.885, "youngs_modulus_gpa": 99.658, "mean_coordination": 4.167, "mean_bond_length_angstrom": 1.949, "formation_energy_ev_per_atom": -1.943, "bulk_modulus_gpa": 100.904, "shear_modulus_gpa": 37.314, "failures": [], "structure_from_the_learned_potential": {"cubic_cell_side_angstrom": 10.735, "positions_angstrom": {"Al": [[3.865, 7.523, 5.591], [5.123, 3.255, 2.298], [5.893, 0.156, 2.292], [6.227, 1.34, 7.26], [10.144, 1.741, 3.384], [10.561, 7.352, 8.509], [10.017, 3.978, 0.807], [1.238, 0.71, 5.505], [7.257, 4.726, 10.554], [6.323, 9.003, 7.312]], "O": [[9.647, 9.017, 8.435], [0.131, 1.02, 6.83], [0.797, 4.881, 0.584], [8.795, 1.718, 4.578], [3.358, 9.376, 9.003], [2.94, 0.857, 6.145], [10.21, 0.195, 2.45], [6.31, 6.201, 10.716], [2.753, 3.201, 9.037], [2.601, 7.198, 6.808], [0.913, 9.872, 4.761], [6.552, 4.079, 5.52], [9.271, 4.105, 6.739], [6.655, 3.093, 10.66], [2.755, 7.847, 4.212], [2.206, 9.623, 1.513], [6.024, 1.251, 5.487], [7.834, 1.884, 7.788], [0.374, 7.488, 2.035], [6.206, 1.892, 2.554], [2.895, 4.0, 6.069], [3.979, 1.063, 10.59], [5.557, 10.638, 7.97], [7.577, 4.864, 8.822], [8.616, 5.108, 1.034], [8.383, 6.167, 4.305], [4.016, 2.927, 3.738], [0.806, 0.383, 9.839], [3.013, 6.225, 10.167], [9.33, 6.609, 9.546], [8.719, 0.412, 10.704], [2.668, 5.119, 2.879], [9.869, 2.903, 2.141], [4.177, 3.817, 0.887], [1.073, 7.932, 9.643], [8.272, 8.425, 0.883], [9.717, 3.176, 10.012], [1.639, 2.011, 1.205], [6.01, 4.7, 2.742], [7.217, 10.128, 3.136], [0.922, 1.99, 4.309], [10.414, 7.365, 6.591], [7.155, 7.332, 6.909], [7.664, 9.879, 6.468], [0.658, 5.604, 8.252], [5.218, 2.658, 7.897], [6.647, 8.64, 9.084], [4.685, 7.381, 1.873], [0.79, 5.315, 4.835], [4.255, 10.693, 3.041], [5.829, 9.937, 0.827], [4.878, 6.206, 5.041], [4.802, 8.791, 6.323]], "Zn": [[8.544, 10.131, 1.758], [10.533, 10.659, 8.297], [2.174, 1.704, 9.991], [4.521, 5.774, 0.484], [2.267, 3.806, 1.493], [3.622, 8.795, 2.629], [1.816, 4.745, 9.534], [8.067, 2.014, 9.817], [0.711, 9.438, 2.79], [8.273, 9.437, 9.827], [4.266, 1.159, 4.606], [6.324, 8.032, 0.884], [3.039, 0.713, 1.61], [4.984, 10.224, 9.878], [1.172, 8.202, 5.642], [1.361, 6.463, 3.39], [3.728, 10.184, 7.269], [9.727, 5.481, 5.472], [1.881, 9.582, 10.325], [7.206, 3.825, 7.306], [7.393, 6.832, 8.857], [1.481, 6.841, 0.545], [1.655, 5.403, 6.615], [7.016, 2.607, 4.298], [2.88, 7.515, 8.723], [8.86, 8.445, 6.583], [9.651, 4.616, 8.616], [9.383, 2.197, 6.474], [6.83, 6.131, 5.445], [9.503, 7.001, 0.763], [3.343, 2.608, 7.311], [10.508, 1.17, 0.635], [4.646, 4.179, 5.296], [2.018, 3.682, 4.271], [4.835, 2.736, 9.932], [7.592, 0.024, 4.838], [7.813, 5.281, 2.8], [4.464, 5.938, 3.132]]}}, "structure_relaxed_by_dft": {"cubic_cell_side_angstrom": 10.698, "positions_angstrom": {"Al": [[3.845, 7.501, 5.562], [5.136, 3.232, 2.255], [5.872, 0.141, 2.302], [6.224, 1.325, 7.235], [10.116, 1.736, 3.38], [10.522, 7.314, 8.476], [9.987, 3.968, 0.815], [1.234, 0.715, 5.497], [7.228, 4.702, 10.536], [6.281, 8.977, 7.291]], "O": [[9.606, 8.974, 8.414], [0.147, 1.037, 6.827], [0.796, 4.871, 0.582], [8.777, 1.703, 4.575], [3.339, 9.344, 8.971], [2.932, 0.864, 6.125], [10.17, 0.197, 2.445], [6.301, 6.186, 10.689], [2.755, 3.183, 8.99], [2.588, 7.171, 6.78], [0.899, 9.843, 4.756], [6.555, 4.078, 5.48], [9.233, 4.105, 6.72], [6.624, 3.073, 10.661], [2.73, 7.817, 4.191], [2.19, 9.586, 1.504], [6.016, 1.257, 5.468], [7.824, 1.865, 7.773], [0.362, 7.462, 2.026], [6.211, 1.87, 2.542], [2.903, 3.983, 6.026], [3.97, 1.058, 10.555], [5.52, 10.611, 7.944], [7.523, 4.829, 8.803], [8.591, 5.092, 1.024], [8.371, 6.211, 4.278], [4.02, 2.913, 3.692], [0.794, 0.388, 9.802], [3.008, 6.19, 10.118], [9.284, 6.568, 9.497], [8.694, 0.399, 10.663], [2.663, 5.109, 2.855], [9.831, 2.914, 2.158], [4.167, 3.802, 0.869], [1.061, 7.896, 9.613], [8.249, 8.389, 0.882], [9.692, 3.155, 9.987], [1.631, 2.001, 1.204], [6.007, 4.686, 2.712], [7.179, 10.049, 3.147], [0.935, 1.98, 4.29], [10.372, 7.332, 6.563], [7.116, 7.31, 6.898], [7.632, 9.861, 6.475], [0.655, 5.58, 8.213], [5.232, 2.67, 7.854], [6.586, 8.613, 9.06], [4.659, 7.355, 1.856], [0.774, 5.278, 4.803], [4.236, 10.651, 3.04], [5.821, 9.907, 0.831], [4.862, 6.19, 5.02], [4.776, 8.773, 6.289]], "Zn": [[8.505, 10.095, 1.762], [10.448, 10.639, 8.281], [2.172, 1.689, 9.949], [4.507, 5.76, 0.475], [2.27, 3.787, 1.484], [3.596, 8.763, 2.62], [1.802, 4.715, 9.492], [8.028, 2.001, 9.799], [0.695, 9.394, 2.78], [8.229, 9.391, 9.795], [4.259, 1.159, 4.597], [6.308, 8.0, 0.908], [3.032, 0.707, 1.607], [4.978, 10.175, 9.844], [1.167, 8.181, 5.637], [1.343, 6.433, 3.372], [3.692, 10.157, 7.247], [9.685, 5.493, 5.473], [1.853, 9.545, 10.285], [7.149, 3.806, 7.284], [7.338, 6.799, 8.842], [1.486, 6.815, 0.543], [1.649, 5.367, 6.577], [7.018, 2.599, 4.27], [2.874, 7.485, 8.69], [8.818, 8.415, 6.575], [9.605, 4.599, 8.592], [9.362, 2.205, 6.463], [6.813, 6.129, 5.419], [9.483, 6.975, 0.745], [3.349, 2.596, 7.267], [10.473, 1.167, 0.63], [4.652, 4.158, 5.247], [2.018, 3.668, 4.24], [4.814, 2.735, 9.877], [7.577, 0.02, 4.831], [7.8, 5.294, 2.79], [4.46, 5.915, 3.117]]}}, "run_times": ["melt and quench on the learned potential PET-MAD-S 1.6 (with VASP's single points, to correct its pressure), 6 runs (99 to 101 atoms): 1,767 to 5,198 s each on 16 vCPUs (AMD EPYC, Intel Xeon).", "r²SCAN+rVV10 relaxation in VASP, 6 runs (99 to 101 atoms): 548 to 3,212 s each on 16 vCPUs (AMD EPYC, Intel Xeon).", "r²SCAN response to a field in VASP, 4 runs (99 to 101 atoms): 1,363 to 2,701 s each on 16 vCPUs (AMD EPYC, Intel Xeon).", "r²SCAN+rVV10 force constants in VASP, 4 runs (99 to 101 atoms): 965 to 1,605 s each on 16 vCPUs (AMD EPYC).", "r²SCAN+rVV10 elastic constants in VASP, 6 runs (99 to 101 atoms): 1,852 to 3,155 s each on 16 vCPUs (AMD EPYC, Intel Xeon).", "HSE06 levels in VASP, 4 runs (99 to 101 atoms): 172 to 322 s each on 16 vCPUs (AMD EPYC, Intel Xeon).", "r²SCAN optical spectrum in VASP, 4 runs (99 to 101 atoms): 933 to 2,316 s each on 16 vCPUs (AMD EPYC, Intel Xeon)."]}